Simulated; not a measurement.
{"formula": "NiRhPd", "space_group": "Cm", "property": "orbital make-up of the electronic states", "method": {"name": "r²SCAN, with Löwdin's projections of the states", "program": "our DFT code", "known_error": "In our tests on 61 crystals, our DFT code and VASP agreed within 0.05 eV on a centre and 1 point on a share nine times in ten, but another choice of orbitals often changes a share by 10 to 60% of itself, and typically moves a centre by 0.1 eV, or by 0.3 for an early metal's d and 0.7 for a metal's p."}, "notes": ["Our DFT code projects the states on free atoms' orbitals, made orthogonal by Löwdin's method, and our own script averages over energy, so counts and shares are approximate.", "A shell's centre is the mean energy of the middle 80% of its filled states, over all its element's atoms, and its marks are the means around their 10% and 90% points. Its count includes its share of the bonds, so a formally empty shell has one too.", "Energies are from the Fermi level, and states are counted down to −12 eV. A shell may have gaps between its marks, so its centre is a mean and needn't be a level. Weight in a distant band can pull a mark far out, and the centre too.", "Densities of states are of both spins, and are converged to about 5%, except beside narrow peaks and in dips. Those at the Fermi level are averaged over about 0.1 eV, so beside a steep edge they take in its tail.", "The rest of the states lies in shells that aren't named, such as most elements' outer s, or in no orbital, as between the atoms. Most metals' empty p shells aren't projected on, so their neighbours' counts and shares take in part of that weight.", "The remaining notes are on the crystal's structure and ground state.", "r²SCAN can give a metal moments that are too large, or that the real one lacks, and can choose the wrong order."], "caution": "The crystal's structure or ground state is in some doubt; see the notes after the results.", "values": {"filled_shells": {"Ni 3d": {"electrons_per_atom": 8.7, "centre_eV": -2.17, "lower_mark_eV": -4.2, "upper_mark_eV": -0.6}, "Rh 4d": {"electrons_per_atom": 8.2, "centre_eV": -2.8, "lower_mark_eV": -5.1, "upper_mark_eV": -0.5}, "Pd 4d": {"electrons_per_atom": 9.3, "centre_eV": -3.06, "lower_mark_eV": -5.1, "upper_mark_eV": -0.9}}, "states_at_the_fermi_level_per_eV_per_atom": 1.04, "mean_states_per_eV_per_atom_in_ranges_from_the_fermi_level": {"−1.5 to 0 eV": 1.67, "−0.3 to 0 eV": 1.22, "0 to 0.3 eV": 0.96, "0 to 1.5 eV": 0.72}, "shares_at_the_fermi_level_percent": {"Ni 3d": 37, "Rh 4d": 35, "Pd 4d": 20, "the rest": 7}, "states_at_the_fermi_level_per_eV_per_atom_of_its_element": {"Ni 3d": 1.16, "Rh 4d": 1.1, "Pd 4d": 0.63}}, "structure": {"cell": {"a": 8.835, "b": 2.68, "c": 7.423, "beta": 114.94}, "sites": [["Ni", "2a", 0, 0, 0], ["Ni", "2a", 0.3463, 0, 0.1648], ["Rh", "2a", 0.0017, 0, 0.4793], ["Rh", "2a", 0.6677, 0, 0.3054], ["Pd", "2a", 0.3389, 0, 0.6638], ["Pd", "2a", 0.6731, 0, 0.8476]], "relaxed_in": "r²SCAN", "starting_structure": "a calculated one from the Alexandria database"}, "ground_state": {"method": "r²SCAN", "program": "our DFT code", "energy_above_hull_meV_per_atom": 49, "magnetic_order": "ferromagnetic"}, "notes_on_the_results": {"notes": ["Within 1.5 eV of the Fermi level the density of states, per eV and atom and averaged over about 0.1 eV, is highest (1.99) at −1.35 eV. Within 1.5 eV of the Fermi level it is lowest (0.28) at the upper end of that range.", "The remaining notes are on the crystal's structure and ground state.", "The ground state leaves out spin–orbit coupling, which is strong on Rh, and can change or remove the moments, and with them the order and any gap."]}, "run_times": {"this_property": ["Our DFT code, r²SCAN single point with density of states (6 atoms, 14×14×14 k-mesh, 26×26×26 k-mesh for the density of states, spin-polarised): 17 min on 16 vCPUs (Intel Xeon)."]}}